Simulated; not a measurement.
{"formula": "SbNSe", "space_group": "P2_1/c", "property": "effective masses", "method": {"name": "r²SCAN+rVV10 without spin–orbit coupling or phonons, as the bare bands' conductivity masses, averaged over each edge's carriers at 300 K", "program": "The DFT code and BoltzTraP2 26.3.1", "known_error": "In our tests against HSE06 with spin–orbit coupling, r²SCAN's mean masses were 8% off for the electrons of 12 semiconductors and 13% off for the holes of nine, which were mostly too light."}, "notes": ["The layers lie in the bc plane.", "A carrier's mass is the harmonic mean over directions.", "The distance to the next band is the least at one k-point, among the states within 0.1 eV of the edge.", "Spin–orbit coupling on its heavy atoms can change the masses markedly.", "Spin–orbit coupling splits a degenerate valence top, and can make the holes' density-of-states mass lighter.", "Coordinates of k are in the reciprocal axes of the conventional cell.", "The remaining notes are on the crystal's structure and ground state.", "The gap in r²SCAN+rVV10 is typically 20 to 30% too narrow, by our tests.", "With spin–orbit coupling a gap in r²SCAN+rVV10 is usually too narrow, so it needn't be nearer the real one than the gap without."], "values": {"electron_mass_mₑ": 0.79, "electron_masses_by_direction_mₑ": {"along b": 0.32, "at 4° from c": 1.8, "at 4° from the normal to the bc plane": 16}, "electron_mass_within_layers_mₑ": 0.54, "electron_density_of_states_mass_mₑ": 1.8, "effective_density_of_conduction_states_at_300_K_per_cm3": 5.9e+19, "conduction_bottom_at": "Γ", "distance_to_the_next_conduction_band_eV": 0.16, "hole_mass_mₑ": 0.53, "hole_masses_by_direction_mₑ": {"along c": 0.31, "along b": 0.42, "normal to the bc plane": 13}, "hole_mass_within_layers_mₑ": 0.35, "hole_density_of_states_mass_mₑ": 2.6, "effective_density_of_valence_states_at_300_K_per_cm3": 1.1e+20, "valence_top_at": "zone-boundary point k = (0, 0.5, 0.5)", "distance_to_the_next_valence_band_eV": 0.0}, "structure": {"cell": {"a": 8.624, "b": 5.046, "c": 8.933, "beta": 98.01}, "sites": [["Sb", "4e", 0.0934, 0.1711, 0.4165], ["N", "4e", 0.4947, 0.1062, 0.0108], ["Se", "4e", 0.171, 0.6919, 0.7288]], "relaxed_in": "r²SCAN+rVV10", "starting_structure": "a calculated one from the Open Quantum Materials Database"}, "ground_state": {"method": "r²SCAN+rVV10", "program": "dft", "energy_above_hull_meV_per_atom": 90, "magnetic_order": "none"}, "notes_on_the_results": {"notes": ["Two bands meet at the valence top, to within 5 meV."]}, "run_times": {"this_property": ["r²SCAN+rVV10 single point with band energies, 6 runs (12 atoms, 24 k-points): from 7 s (bands at 46 k-points) to 26 s (bands at 320 k-points) on 16 vCPUs (AMD EPYC), summing to 1.7 min.", "r²SCAN+rVV10 single point with band energies (12 atoms, 24 k-points, bands at 1 k-point): 10 s on 4 vCPUs (AMD EPYC).", "BoltzTraP2, band interpolation and Boltzmann transport (12 atoms, 4 bands, 802 irreducible k-points): 30 s on 4 vCPUs (AMD EPYC).", "Together these used 30 vCPU-minutes."]}}